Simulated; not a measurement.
{"formula": "CuAuAl2Te4", "space_group": "I-4", "property": "surface energy and band edges", "of": {"face": "(1 1 2)", "terminations": ["CuAuAl2, with Te at 0.80 Å beneath it as cut", "3 Te, with Te at 0.11 Å beneath it as cut"]}, "method": {"name": "r²SCAN+rVV10 on a slab", "program": "dft"}, "notes": ["The cut breaks 3.1 Al–Te (2.63 to 2.64 Å), 1.6 Au–Te (2.72 Å) and 1.6 Cu–Te (2.57 Å) bonds per nm², for the two new faces together.", "The slab's two sides differ, so its energy and stress are their means, and any pair of numbers is in the order of the terminations.", "The slab is bare and stoichiometric. A learned potential (PET-OMat) chose its cut.", "The values leave out spin–orbit coupling.", "The remaining notes are on the crystal's structure and ground state.", "r²SCAN+rVV10 puts Cu's and Ag's filled d levels too high, so such a compound's gap is typically 0.6 to 1.1 eV too narrow, and can close.", "With spin–orbit coupling a gap in r²SCAN+rVV10 is usually too narrow, so it needn't be nearer the real one than the gap without."], "caution": "Some of these results are doubtful; see the notes after them.", "structure": {"cell": {"a": 6.12, "c": 12.072}, "sites": [["Cu", "2a", 0, 0, 0], ["Au", "2c", 0, 0.5, 0.25], ["Al", "2b", 0, 0, 0.5], ["Al", "2d", 0, 0.5, 0.75], ["Te", "8g", 0.2388, 0.2521, 0.88]], "relaxed_in": "r²SCAN+rVV10", "starting_structure": "a calculated one from the Open Quantum Materials Database", "slab": {"atoms": 40, "thickness_A": 17.6, "surface_cell": {"a": 7.43, "b": 8.65, "gamma": 90.0}}}, "values": {"mean_surface_energy_J_per_m2": null, "ionisation_energy_eV": null, "electron_affinity_eV": null}, "ground_state": {"method": "r²SCAN+rVV10", "program": "dft", "energy_above_hull_meV_per_atom": 24, "magnetic_order": "none"}, "notes_on_the_results": {"notes": ["As cut, the slab has an electric field inside, from a polar cut or from charge that passes between its sides, and it wasn't relaxed. Another termination of this face needn't have one. Such a field tilts a slab's levels, and makes its energy depend on its thickness. So its figures are unreliable, and none is given as a value."], "on_the_method": {"known_error": "None applies, since it gives no value."}}, "run_times": {"this_property": ["The learned potential PET-OMat, first guess at the structure, which DFT may not use (8 atoms): 10 s on 4 vCPUs (AMD EPYC).", "The learned potential PET-OMat, screening and relaxations of candidate slabs, 4 runs (at most 128 atoms): from 31 s (1 face) to 4.4 min (14 faces) on 16 vCPUs, summing to 7.6 min.", "r²SCAN+rVV10 single point, 17 runs: from 12 s (8 atoms, 160 k-points) to 1.9 min (40 atoms, 56 k-points, cell with vacuum) on 16 vCPUs (AMD EPYC), summing to 10 min.", "r²SCAN+rVV10 single point, 5 runs: from 12 s (8 atoms, 54 k-points) to 24 s (24 atoms, 4 k-points, cell with vacuum) on 4 vCPUs (AMD EPYC), summing to 91 s.", "r²SCAN+rVV10 relaxation in a fixed cell, 8 runs (cell with vacuum): from 24 s (24 atoms, 9 k-points, 5 steps) to 3.0 min (64 atoms, 8 k-points, 9 steps) on 16 vCPUs (AMD EPYC), summing to 7.5 min.", "r²SCAN+rVV10 single point with band energies, 4 runs (cell with vacuum): from 48 s (32 atoms, 12 k-points, bands at 20 k-points) to 2.9 min (64 atoms, 10 k-points, bands at 17 k-points) on 16 vCPUs (AMD EPYC), summing to 5.8 min.", "r²SCAN+rVV10 single point with band energies, 2 runs (8 atoms, bands at 1 k-point): 8 s (32 k-points) and 10 s (75 k-points) on 4 vCPUs (AMD EPYC).", "HSE06 single point with band energies (8 atoms, 75 k-points, bands at 4 k-points): 38 s on 16 vCPUs (AMD EPYC).", "HSE06 single point, 2 runs (cell with vacuum): 31 s (24 atoms, 4 k-points) and 1.8 min (40 atoms, 3 k-points) on 16 vCPUs (AMD EPYC).", "Together these used 9.2 vCPU-hours.", "These runs were for 5 cuts of its faces together."]}}